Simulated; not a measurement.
{"film": "amorphous InGaZnO₄ (cooled at 3 K/ps)", "defect": "an oxygen vacancy", "series": "Oxygen vacancies in amorphous InGaZnO₄ (cooled at 3 K/ps), from site to site", "method": "Plane-wave PAW DFT in our DFT code, at the one k-point (¼, ¼, ¼) and at the film's own fixed lattice. r²SCAN found the structures, with the middle of a smooth cutoff at 330 eV in the searches and then at 540 eV. HSE06, DD-PBE0 and HISS are single points at those structures, at 510 eV. DD-PBE0 has 1/ε∞ = 0.275 of exact exchange, by the film's calculated ε∞, and HISS is a double range-separated hybrid. An even number of electrons was relaxed without spin, and then tested for a lower magnetic state in r²SCAN, but in the hybrids only at saddles with a narrow gap. \"HSE06, relaxed\" is no single point, but has each structure converged again in HSE06. At each charge DFT relaxed starting structures about the site, and for a full shell that stayed there a learned potential proposed more. The lowest form at the site was taken, which needn't be the lowest in the cell. Where hops were searched, it then settled, step by step, into any lower minimum that it reaches with its electrons kept, either over less than 0.2 eV or, if that minimum is no hop away, by a way no higher than its lowest hop. Values are for the settled form unless they say otherwise. A vacancy lies at that O site of the perfect film which is left over when all O are matched to those by the least movement, so it can move while trapped electrons stay on some of the same metals. An ionised one often settles at another site, and its main level then includes that move. Annealing, which wasn't done, would let an ionised one find lower sites and the glass close up further about it, and so raise its levels. A formation energy has the Fermi level at the conduction edge, counts O from ½O₂ and H from ½H₂ at rest, and has Kumagai and Oba's correction for a charge's images. A level (q/q′) is the Fermi level at which those charges tie. Levels are counted from the same method's conduction edge in the perfect cell, with its atoms at rest, so a negative one is in the gap and a positive one in the band. That edge is at Γ, from a 2×2×2 mesh. Electrons that spread over more than a quarter of the atoms are the band's, and give no value. Atoms' shares and charges, lengths and harmonic wavenumbers are r²SCAN's. A free energy adds the ideal gas and three modes for each atom that comes or goes, and no other change in the film's vibrations or edges. To see whether the glass itself had relaxed, each full shell's form was undone, with any missing O put back in the best of up to 25 holes. A form one hop away wasn't, and may include such a gain. It's the end of one of the lowest few hops, and others may end lower. In, Ga and Zn count as bonded to O within 2.65, 2.35 and 2.5 Å, and to H within 2.45, 2.2 and 2.25. A bond to O is broken or made if it passes that by 0.15 Å on both sides. Coordinates are in Å from the O, the vacant site, the H or the middle of two H.", "film's_making": "The film is modelled by 8 cubic, periodic and stoichiometric cells of 168 atoms, with no surface and no hydrogen of their own. A learned potential cooled each from a melt, at 3 K/ps from 1,900 to 700 K, at no pressure. r²SCAN relaxed the cells to zero pressure, though a cube keeps a shear stress of about 1 GPa, and aged them: it put a vacancy (neutral, and +2) or a proton at each O, or a hydride beside each metal atom, relaxed, undid that and relaxed again, and kept any form that was over 0.04 eV lower with no O–O or metal–metal bond. A wider search can still find lower ones. A sputtered or ALD film isn't made so, and its structure may differ.", "known_errors": "At 34 sites r²SCAN's search was repeated with twice the effort and another seed. Of their 60 forms, 49 kept their energy within 0.05 eV. Seven came out lower, by up to 0.4 eV (about 30% of r²SCAN's gap), and four higher, by up to 0.75. Forms in five compositions were relaxed again in cells eight times as large, in r²SCAN at the lower cutoff and with no new search. Some bare vacancies then gave their electrons to the band, and fell by 0.4 to 1.5 eV (30% of r²SCAN's gap or more), so the small cell can hold forms that a film wouldn't. They were all three neutral ones whose filled level lay within 0.3 eV of the conduction edge, three of 13 from there to 0.7, and seven of nine at +1 within 0.6, but none of 13 deeper forms. With electrons kept at the defect, 39 levels moved by 0.05 eV (root mean square; 4% of that gap), and 81 formation energies by 0.06, but 20 others, in which more than five atoms move over 0.5 Å, by 0.18 (15%). At the same structures, 16 r²SCAN levels differed in VASP by 0.04 eV, and 40 formation energies by 0.07 (root mean squares; 3 and 5% of the gap). From each method's conduction edge, 29 levels lay on average 0.57 eV higher in r²SCAN than in the RPA with G₀W₀'s edge, and 0.40 higher in HSE06 (19 and 14% of G₀W₀'s gap). DD-PBE0's and HISS's differed from the RPA's by 2 and 5% of it (root mean squares), though their gaps are 17% wider. Where the ionised vacancy barely stays at its site, how far it settles depends on the search. ", "lab_check": "We found no measured thermodynamic level or formation energy of this defect in an amorphous film, so those and their trends with composition are unchecked. In crystalline ZnO, each method makes the vacancy deep, with no stable +1 charge, as is observed. Its filled level's depth there was 32% (1.0 eV) less than its absorption peak's energy in HSE06, which misses our bar of 0.8 eV, and 9 to 11% less in DD-PBE0 and HISS. With no bar set, 53 neutral vacancies' filled levels in amorphous InGaZnO₄ were compared with the mean optical depths of states in two sorts of transistor, which were put down to vacancies only by comparison with DFT. On average HSE06's were 17 and 31% too shallow, DD-PBE0's 36 and 13% too deep, and HISS's within 15%. HSE06's gap of amorphous InGaZnO₄ is 21% under measured ones, and DD-PBE0's and HISS's are 8 to 9% over.", "cell": {"atoms": "In24 Ga24 Zn24 O96", "side_Å": 12.9, "film's_density_g/cm³": 5.88}, "site": "cell 6, site 88 (In2Zn2), an O that was chosen at random, apart from its cell's others", "that_O_in_the_perfect_film": {"its_metals_(and_how_many_O_each_has)": "Zn at 2.02 Å (4 O), In at 2.07 Å (6 O), Zn at 2.10 Å (5 O), In at 2.12 Å (5 O)", "Bader_charge_e": -1.27, "electron's_potential_energy_over_the_mean_at_O_eV": 0.22, "atoms_within_3.5_Å_xyz": "O 0.00 0.00 0.00; Zn -1.44 -1.08 0.91; In 1.15 0.68 -1.59; Zn 1.50 -1.24 0.78; In -0.64 1.85 0.83; O 0.03 -1.74 2.06; O -1.38 0.47 2.27; O 2.79 0.30 -0.15; O 1.01 2.70 -0.49; O -0.77 0.96 -2.71; O 1.51 -2.46 -0.77; O -2.50 1.79 -0.12; O -1.70 -1.96 -1.85; Ga -2.36 1.47 -1.90"}, "cell's_gap_eV": {"r²SCAN": 1.44, "HSE06": 2.57, "DD-PBE0": 3.51, "HISS": 3.5, "HSE06, relaxed": 2.64}, "calculated_static_permittivity_in_the_correction": 12.8, "charges": [{"charge": "+2", "starting_structures": "26, of which 1 went to another place or bonding", "has_settled_at_another_O_site": {"its_metals_(and_how_many_O_each_has)": "Ga at 1.86 Å (4 O), In at 2.24 Å (6 O), In at 2.31 Å (7 O)", "Bader_charge_e": -1.31, "electron's_potential_energy_over_the_mean_at_O_eV": 0.05}, "from_the_chosen_site_Å": 2.98, "film's_change": {"furthest_move": "O by 1.78 Å", "move_over_0.5_Å": "6 O, 2 Zn and 3 In", "bonds_broken": "5 In–O, 2 Ga–O and 4 Zn–O", "bonds_made": "3 In–O, 1 Ga–O and 3 Zn–O"}, "atoms_within_3.5_Å_xyz": "O 0.42 -0.78 -1.11; O -0.06 -0.25 1.72; In 1.67 -0.76 0.67; Ga -1.72 0.44 1.05; O 2.19 1.08 -0.43; Ga 1.23 0.57 -2.13; In -1.44 -1.67 -1.39; O -2.61 -0.94 0.24; O -2.28 1.81 -0.08; Ga 1.89 2.54 0.70; O 0.21 3.23 0.52; O 0.21 2.01 -2.59; O -0.81 -2.99 1.30", "formation_energy_eV": {"r²SCAN": 1.96, "HSE06": 2.11, "DD-PBE0": 2.93, "HISS": 2.99, "HSE06, relaxed": 2.17}, "of_which_the_images'_correction_in_r²SCAN_eV": 0.34, "formation_energy_at_the_chosen_site,_before_it_settles_eV": {"r²SCAN": 3.22, "HSE06": 3.48, "DD-PBE0": 4.33, "HISS": 4.56}}, {"charge": "+1", "starting_structures": "5, of which 5 gave electrons to the conduction band", "no_form": "r²SCAN found none here, and the hybrids weren't tried."}, {"charge": "0", "starting_structures": "35", "trapped_electrons": {"of_the_highest_filled_level": "In with 5 O has 17% (and gains 0.61 e), In with 3 O has 15% (and gains 0.54 e)", "closest_of_those_metals": "In–In at 2.86 Å, against 3.22 in the perfect film"}, "film's_change": {"furthest_move": "O by 0.81 Å", "move_over_0.5_Å": "3 O", "bonds_broken": "2 In–O, 1 Ga–O and 2 Zn–O", "bonds_made": "1 In–O and 3 Zn–O"}, "atoms_within_3.5_Å_xyz": "In -0.62 1.65 0.67; In 1.10 0.68 -1.39; Zn -1.60 -1.31 0.67; Zn 1.70 -1.39 0.80; O -0.02 -1.88 1.58; O -1.38 0.24 2.07; O 2.76 0.21 0.01; O -1.68 -1.90 -1.41; O -2.56 1.59 -0.19; O 1.59 -2.47 -0.83; O -0.94 0.69 -2.98; O 1.63 2.94 -0.47; Ga -2.44 1.34 -1.99", "trapped_electrons'_Kohn–Sham_level_eV": {"r²SCAN": -1.07, "HSE06": -1.75, "DD-PBE0": -2.61, "HISS": -2.34, "HSE06, relaxed": -1.86}, "formation_energy_eV": {"r²SCAN": 3.24, "HSE06": 3.06, "DD-PBE0": 3.11, "HISS": 3.46, "HSE06, relaxed": 3.05}}], "level_(+2/0)_from_the_conduction_edge_eV": {"r²SCAN": 0.64, "HSE06": 0.47, "DD-PBE0": 0.09, "HISS": 0.24, "HSE06, relaxed": 0.44}, "stable_charge_at_the_conduction_edge,_before_any_hop": {"r²SCAN": "+2", "HSE06": "+2", "DD-PBE0": "+2", "HISS": "+2", "HSE06, relaxed": "+2"}, "those_methods_agree_on_it": true, "levels_with_every_charge_at_the_chosen_site_eV": {"(+2/0)": {"r²SCAN": 0.01, "HSE06": -0.21, "DD-PBE0": -0.61, "HISS": -0.55}}, "notes": ["At charge +2, it settled further once its search was pooled with another in this cell.", "At charge +2, the film doesn't go back once the defect is undone, but in r²SCAN stays 0.28 eV over where it began."], "note_on_the_runs": "A run of rough relaxations has up to four, with the time of all and the steps of the longest.", "run_times": ["rough r²SCAN relaxations of a search, in our DFT code, 43 runs (167 to 168 atoms): 52 to 811 s each on 8 vCPUs (AMD EPYC).", "relaxations with a learned potential, and not DFT, 2 runs (167 atoms): 3 to 7 s each on one shared H100.", "rough r²SCAN relaxations of a search, in our DFT code, 9 runs (167 to 168 atoms): 145 to 944 s each on 4 vCPUs (AMD EPYC, AMD EPYC 9755, Intel Xeon).", "r²SCAN relaxation and single point, in our DFT code, 6 runs (167 to 168 atoms): 199 to 320 s each on 8 vCPUs (AMD EPYC, AMD EPYC 9755).", "single points in HSE06, DD-PBE0, HISS, with the search for lower states, in our DFT code (167 atoms): 54 s on one H100.", "HSE06 relaxation and single point, in our DFT code (167 atoms): 21 s on one H100.", "single points in HSE06, DD-PBE0, HISS, with the search for lower states, in our DFT code, 3 runs (167 to 168 atoms): 40 to 45 s each on one H200.", "HSE06 relaxation and single point, in our DFT code, 3 runs (167 to 168 atoms): 25 to 34 s each on one H200.", "the molecule O₂ in each method, in our DFT code (2 atoms): 256 s on 8 vCPUs (AMD EPYC).", "r²SCAN force constants by finite differences, in our DFT code (168 atoms): 212 s on 8 vCPUs (AMD EPYC).", "single points in r²SCAN, HSE06, DD-PBE0, HISS, with the search for lower states, in our DFT code (168 atoms): 142 s on one H200.", "single points in HSE06, with the search for lower states, in our DFT code (168 atoms): 34 s on one H200."]}